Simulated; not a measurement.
{"material": "GaSe-type GaInS₂ (S–Ga–In–S from the bottom) on PtSe₂, parallel", "series": ["One layer on PtSe₂, parallel, on a common lattice: the upper layer changes", "GaSe-type GaInS₂ (S–Ga–In–S from the bottom) on one layer, parallel, on a common lattice: the lower layer changes"], "method": "Plane-wave PAW DFT in VASP, with static nuclei and a dipole correction, for a free-standing stack. It's relaxed in r²SCAN+rVV10 at 480 eV and 12×12 k-points, and again in each of rev-vdW-DF2, optB86b-vdW and LDA, on that method's own lattice. The layers are strained to one lattice, at which their tensions cancel, so there is no moiré. HSE06-D3(BJ) gives single points on the r²SCAN+rVV10 structures, at 350 eV and 9×9 k-points. Levels are generalised Kohn–Sham ones, on the mesh and the lines of symmetry, or for HSE06 on its mesh and at the main method's edges and valleys. Spin–orbit coupling is left out unless it's named, and starts with spin were tried in r²SCAN+rVV10. Each layer's type of structure is assumed, and it may never have been made in that form. The whole upper layer is shifted along the cell's long diagonal, and at each shift only its mean place in the plane is held. Each stacking keeps its symmetry, which in the hollows is threefold. Barriers and stresses are read from a Fourier series through those energies and slopes. Real bilayers switch by moving their walls, so the barrier gives no coercive field. The FFT grids are set by hand, so that compared runs share them, and VASP warns wherever one is under its accurate size.", "definitions": "In the eclipsed stacking the facing anions lie over each other, and the hollow ones are a third and two thirds of the cell's long diagonal from it. A stacking's letters are its planes' sites from the bottom, with capitals for the anions and a space between layers. Two layers are parallel if the sites run the same way from the first plane of each to its second. The binding energy is against the layers alone on the same lattice, per area of one interface, and a spacing is between the facing planes of atoms. The potential's step is the electrostatic potential in the vacuum above less that below, and so is positive where the dipole points up. An electron's vacuum level is that much higher below than above. The polarisation is the dipole per area, which is ε₀ times the step. The moved electrons are those that cross the middle of a gap as the layers are put together.", "known_errors": ["Against measurements, r²SCAN+rVV10's mean absolute error, as a share of their mean, is 16% for the steps of BN's and four dichalcogenides' parallel stacks of 2 to 6 layers (chiefly Wang et al., arXiv:2108.07659, and Cao et al., arXiv:2407.20303; 14 values, mostly too low; 18% in changes between like cases, with 13 of 16 the right way; mark met); 2.8% for a BN bilayer's steps up to 1.7 GPa (arXiv:2609.30491; 5 values, mostly too high; 13% in changes between like cases, with 10 of 10 the right way; mark met); 6% for the splittings at K between the layers of WSe₂ (2 values; 36% in changes between like cases, with 1 of 1 the right way; mark met); 7% for bilayers' shear modes (10 values, mostly too low; 29% in changes between like cases, with 4 of 4 the right way; mark met); 6% for their breathing modes (7 values, mostly too low; 48% in changes between like cases, with 5 of 5 the right way; mark met); 51% for a shear wall's width in WS₂ (Weston et al., arXiv:1911.12664, who don't define it; 1 value, too high; mark missed); 0.3% for hexagonal layers' lattice constants, against their bulk crystals' (11 values, mostly too high; 2.2% in changes between like cases, with 53 of 53 the right way; mark met); 1.6% for the distances between layers' middles, against their bulk crystals' (13 values, mostly too high; 3.4% in changes between like cases, with 67 of 67 the right way; mark met). The marks are our own, and were set beforehand.", "Barriers and binding energies weren't checked against measurements. In an early sample of these bilayers, the bridge's energy differs from the RPA's by 6% (40 cases, and 30% at worst) in r²SCAN+rVV10, and by 77% (40 cases, mostly above, and 124% at worst) in HSE06-D3(BJ). Neither the RPA nor HSE06-D3(BJ) has its own spacings, on which that energy depends steeply.", "The LDA has no long-range dispersion. Its binding energies in an early sample of bilayers differ from r²SCAN+rVV10's by 34% (144 cases, mostly below, and 50% at worst).", "In an early sample, Quantum ESPRESSO differs from VASP by 7% (47 cases, mostly below, and at worst −9.9 against +1.9 mV) in the step, and 11% (56 cases, mostly below, and 18% at worst) in the bridge's energy. Each such percentage is the sum of the differences' sizes over the sum of the values'. A later case can differ by more than the sample's worst.", "A Janus layer's own step differs between the codes through Quantum ESPRESSO's potentials, which were made for PBE. In one MoSSe layer its step is 11% under VASP's with PseudoDojo's and 5% over with SG15's, while harder potentials move VASP's by under 2%.", "Band edges and gaps weren't checked against measurements. These methods' gaps, HSE06's included, are usually under a free layer's quasiparticle gap."], "layers_from_the_bottom": [{"layer": "PtSe₂", "structure": "octahedral (T)", "r²SCAN+rVV10": {"own_lattice_constant_A": 3.687, "strain_percent": 0.3, "size_of_its_own_step_V": 0.0}}, {"layer": "GaSe-type GaInS₂ (S–Ga–In–S from the bottom)", "structure": "of GaSe's type", "r²SCAN+rVV10": {"own_lattice_constant_A": 3.709, "strain_percent": -0.31, "size_of_its_own_step_V": 0.418}}], "symmetry": "The two hollow stackings aren't related by symmetry, so they can differ in energy, and their dipoles needn't be opposite.", "lattice_constant_A": {"r²SCAN+rVV10": 3.698, "rev-vdW-DF2": 3.723, "optB86b-vdW": 3.717, "LDA": 3.669}, "binding_energy_in_the_lower_hollow_meV_per_A2": {"r²SCAN+rVV10": 16.45, "LDA": 11.58}, "stackings": {"first hollow": {"sites": "AbC AbbA", "spacing_A": {"r²SCAN+rVV10": 3.06, "rev-vdW-DF2": 2.899, "optB86b-vdW": 2.915, "LDA": 2.685}, "potential's_step_mV": {"r²SCAN+rVV10": -283.2, "rev-vdW-DF2": -225.3, "optB86b-vdW": -241.0, "LDA": -211.6, "HSE06-D3(BJ)": -323.0}, "upward_force_left_on_the_upper_layer_eV_per_A_per_cell": {"HSE06-D3(BJ)": -0.103}, "electrons_moved_up_1e12_per_cm2": {"r²SCAN+rVV10": [-3.65]}, "shear_mode_of_rigid_layers_per_cm": {"r²SCAN+rVV10": 16.1, "rev-vdW-DF2": 18.6, "optB86b-vdW": 18.2, "LDA": 23.2}, "breathing_mode_of_rigid_layers_per_cm": {"r²SCAN+rVV10": 23.9, "rev-vdW-DF2": 24.0, "optB86b-vdW": 23.9, "LDA": 25.0}, "gap_eV": {"r²SCAN+rVV10": 1.49, "rev-vdW-DF2": 1.202, "rev-vdW-DF2 with spin–orbit coupling": 1.092, "optB86b-vdW": 1.23, "LDA": 1.146, "HSE06": 1.935}, "valence_and_conduction_edges_against_the_vacuum_above_eV": {"r²SCAN+rVV10": [-6.143, -4.652], "rev-vdW-DF2": [-5.95, -4.748], "rev-vdW-DF2 with spin–orbit coupling": [-5.842, -4.749], "optB86b-vdW": [-5.93, -4.699], "LDA": [-5.805, -4.659], "HSE06": [-6.407, -4.472]}, "their_places": {"r²SCAN+rVV10": ["0.24 of the way from Γ to K, with 74% and 26% on the layers from the bottom", "0.48 of the way from Γ to M, with 96% and 4% on the layers from the bottom"], "rev-vdW-DF2 with spin–orbit coupling": ["0.25 of the way from Γ to K, with 79% and 21% on the layers from the bottom", "0.48 of the way from Γ to M, with 93% and 7% on the layers from the bottom"], "HSE06": ["0.24 of the way from Γ to K, with 73% and 27% on the layers from the bottom", "0.44 of the way from Γ to M, with 96% and 4% on the layers from the bottom"]}}, "second hollow": {"sites": "AbC BccB", "energy_over_the_first_hollow_meV_per_cell": {"r²SCAN+rVV10": 2.25, "optB86b-vdW": 12.25, "LDA": 18.51, "HSE06-D3(BJ)": 18.59}, "spacing_A": {"r²SCAN+rVV10": 3.182, "rev-vdW-DF2": 3.103, "optB86b-vdW": 3.102, "LDA": 2.983}, "potential's_step_mV": {"r²SCAN+rVV10": -365.8, "rev-vdW-DF2": -310.8, "optB86b-vdW": -324.8, "LDA": -330.8, "HSE06-D3(BJ)": -401.8}, "upward_force_left_on_the_upper_layer_eV_per_A_per_cell": {"HSE06-D3(BJ)": -0.1}, "electrons_moved_up_1e12_per_cm2": {"r²SCAN+rVV10": [-1.6]}, "shear_mode_of_rigid_layers_per_cm": {"r²SCAN+rVV10": 13.6, "rev-vdW-DF2": 13.1, "optB86b-vdW": 13.3, "LDA": 14.0}, "breathing_mode_of_rigid_layers_per_cm": {"r²SCAN+rVV10": 26.5, "rev-vdW-DF2": 27.0, "optB86b-vdW": 27.1, "LDA": 28.4}, "gap_eV": {"r²SCAN+rVV10": 1.521, "rev-vdW-DF2": 1.257, "rev-vdW-DF2 with spin–orbit coupling": 1.141, "optB86b-vdW": 1.281, "LDA": 1.238, "HSE06": 1.964}, "valence_and_conduction_edges_against_the_vacuum_above_eV": {"r²SCAN+rVV10": [-6.263, -4.742], "rev-vdW-DF2": [-6.112, -4.856], "rev-vdW-DF2 with spin–orbit coupling": [-5.993, -4.853], "optB86b-vdW": [-6.084, -4.803], "LDA": [-6.058, -4.82], "HSE06": [-6.525, -4.561]}, "their_places": {"r²SCAN+rVV10": ["0.21 of the way from Γ to K, with 73% and 27% on the layers from the bottom", "0.48 of the way from Γ to M, with 96% and 4% on the layers from the bottom"], "rev-vdW-DF2 with spin–orbit coupling": ["0.24 of the way from Γ to K, with 84% and 16% on the layers from the bottom", "0.48 of the way from Γ to M, with 94% and 6% on the layers from the bottom"], "HSE06": ["Γ, with 100% and 0% on the layers from the bottom", "0.44 of the way from Γ to M, with 97% and 3% on the layers from the bottom"]}}, "bridge": {"sites": "midway between the hollows", "energy_over_the_first_hollow_meV_per_cell": {"r²SCAN+rVV10": 18.05, "LDA": 32.0, "HSE06-D3(BJ)": 36.96}, "spacing_A": {"r²SCAN+rVV10": 3.251, "LDA": 3.04}, "potential's_step_mV": {"r²SCAN+rVV10": -327.4, "LDA": -276.0, "HSE06-D3(BJ)": -363.6}, "upward_force_left_on_the_upper_layer_eV_per_A_per_cell": {"HSE06-D3(BJ)": -0.095}}, "eclipsed": {"sites": "AbC CaaC", "energy_over_the_first_hollow_meV_per_cell": {"r²SCAN+rVV10": 78.6, "optB86b-vdW": 88.99, "LDA": 85.87, "HSE06-D3(BJ)": 137.9}, "spacing_A": {"r²SCAN+rVV10": 3.83, "rev-vdW-DF2": 3.742, "optB86b-vdW": 3.736, "LDA": 3.701}, "potential's_step_mV": {"r²SCAN+rVV10": -349.1, "rev-vdW-DF2": -269.1, "optB86b-vdW": -281.3, "LDA": -295.6, "HSE06-D3(BJ)": -376.0}, "upward_force_left_on_the_upper_layer_eV_per_A_per_cell": {"HSE06-D3(BJ)": -0.08}}}, "sliding_between_the_hollows": {"change_in_the_step_from_the_first_to_the_second_mV": {"r²SCAN+rVV10": -82.6, "rev-vdW-DF2": -85.5, "optB86b-vdW": -83.8, "LDA": -119.1, "HSE06-D3(BJ)": -78.8}, "half_the_change_in_polarisation_pC_per_m": {"r²SCAN+rVV10": 0.366, "rev-vdW-DF2": 0.379, "optB86b-vdW": 0.371, "LDA": 0.527, "HSE06-D3(BJ)": 0.349}, "methods_agree_on_that_change's_sign": "yes", "methods_agree_on_the_lower_hollow": "yes", "barrier_from_the_lower_hollow_meV_per_cell": {"r²SCAN+rVV10": 18.07, "LDA": 32.05}, "barrier_from_the_lower_hollow_meV_per_A2": {"r²SCAN+rVV10": 1.526, "LDA": 2.748}, "barrier_from_the_higher_hollow_meV_per_cell": {"r²SCAN+rVV10": 15.82, "LDA": 13.54}, "largest_shear_stress_out_of_the_lower_hollow_MPa": {"r²SCAN+rVV10": 378.0, "optB86b-vdW": 486.0, "LDA": 689.0}}, "r²SCAN+rVV10_along_the_long_diagonal": {"shift_from_the_eclipsed_stacking_A": [0.0, 1.068, 2.135, 2.669, 3.203, 3.736, 4.27, 5.338], "energy_meV_per_cell": [78.6, 51.4, 0.0, 10.83, 18.05, 10.89, 2.25, 50.21], "spacing_A": [3.83, 3.538, 3.06, 3.165, 3.251, 3.23, 3.182, 3.54], "potential's_step_mV": [-349.1, -329.3, -283.2, -299.5, -327.4, -352.6, -365.8, -342.4]}, "r²SCAN+rVV10_structure_in_the_first_hollow": {"cell_A": [[3.2026, -1.849, 0.0], [3.2026, 1.849, 0.0], [0.0, 0.0, 25.0]], "fractional_positions": {"Se": "0.0000 0.0000 0.2874; 0.6667 0.6667 0.3930", "Pt": "0.3333 0.3333 0.3404", "S": "0.0000 0.0000 0.5154; 0.0000 0.0000 0.7121", "Ga": "0.3333 0.3333 0.5564", "In": "0.3333 0.3333 0.6612"}}, "run_times": ["r²SCAN+rVV10 relaxation in VASP, 10 runs (3 to 4 atoms): 47 to 598 s each on 8 vCPUs (AMD EPYC, Intel Xeon).", "r²SCAN+rVV10 relaxation in VASP, 10 runs (4 to 7 atoms): 334 to 1,081 s each on 16 vCPUs (AMD EPYC, Intel Xeon).", "r²SCAN+rVV10 single point and bands in VASP, 2 runs (7 atoms): 266 to 288 s each on 32 vCPUs (AMD EPYC).", "r²SCAN+rVV10 single points in VASP, 2 runs (7 atoms): 825 to 850 s each on 16 vCPUs (AMD EPYC).", "rev-vdW-DF2 relaxation in VASP, 13 runs (3 to 7 atoms): 44 to 614 s each on 8 vCPUs (AMD EPYC, Intel Xeon).", "rev-vdW-DF2 relaxation in VASP, 5 runs (7 atoms): 293 to 553 s each on 16 vCPUs (AMD EPYC, Intel Xeon).", "rev-vdW-DF2 single point and bands in VASP, 2 runs (7 atoms): 123 to 406 s each on 16 vCPUs (AMD EPYC, Intel Xeon).", "rev-vdW-DF2 single point and bands with spin–orbit coupling in VASP, 2 runs (7 atoms): 479 to 529 s each on 32 vCPUs (AMD EPYC, Intel Xeon).", "rev-vdW-DF2 single points in VASP, 2 runs (7 atoms): 601 to 654 s each on 8 vCPUs (AMD EPYC).", "optB86b-vdW relaxation in VASP, 13 runs (3 to 7 atoms): 48 to 615 s each on 8 vCPUs (AMD EPYC, Intel Xeon).", "optB86b-vdW relaxation in VASP, 5 runs (7 atoms): 279 to 406 s each on 16 vCPUs (AMD EPYC, Intel Xeon).", "optB86b-vdW single point and bands in VASP, 2 runs (7 atoms): 258 to 279 s each on 16 vCPUs (AMD EPYC).", "optB86b-vdW single points in VASP, 2 runs (7 atoms): 658 to 721 s each on 8 vCPUs (AMD EPYC).", "LDA relaxation in VASP, 13 runs (3 to 7 atoms): 29 to 479 s each on 8 vCPUs (AMD EPYC, Intel Xeon).", "LDA relaxation in VASP, 5 runs (7 atoms): 235 to 549 s each on 16 vCPUs (AMD EPYC).", "LDA single point and bands in VASP, 2 runs (7 atoms): 153 to 220 s each on 16 vCPUs (AMD EPYC, Intel Xeon).", "LDA single points in VASP, 2 runs (7 atoms): 325 to 475 s each on 8 vCPUs (AMD EPYC, Intel Xeon).", "HSE06-D3(BJ) single point in VASP, 4 runs (7 atoms): 1,336 to 2,010 s each on 32 vCPUs (AMD EPYC, Intel Xeon).", "r²SCAN+rVV10 single points with spin in VASP, 2 runs (7 atoms): 405 to 468 s each on 16 vCPUs (AMD EPYC).", "r²SCAN+rVV10 single points of the layers, together and alone, in VASP, 2 runs (7 atoms): 299 to 862 s each on 16 vCPUs (AMD EPYC).", "r²SCAN+rVV10 relaxation in VASP (7 atoms): 742 s on 32 vCPUs (AMD EPYC)."]}